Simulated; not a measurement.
{"formula": "LiLu(CN2)2", "space_group": "Pbcn", "property": "refractive index and optical absorption", "method": {"name": "r²SCAN by independent particles, moved to HSE06's gap, without excitons, local fields, phonons or spin–orbit coupling", "program": "our DFT code", "known_error": "In our tests on 54 crystals with direct gaps over 1.2 eV, it missed the refractive index measured below the gap by 3% on average, while Abbe numbers were about a quarter too high, and absorption near the edge was often only half the measured."}, "notes": ["Local fields, which are strong in a molecule or a molecular ion, would lower the index most along its bonds, and can halve the birefringence.", "The remaining notes are on the crystal's structure and ground state.", "The gap in r²SCAN is typically 20 to 30% too narrow, by our tests."], "structure": {"cell": {"a": 9.75, "b": 6.888, "c": 5.961}, "sites": [["Li", "4c", 0, 0.1054, 0.25], ["Lu", "4c", 0, 0.6368, 0.25], ["C", "8d", 0.2481, 0.1146, 0.5809], ["N", "8d", 0.1239, 0.1228, 0.5893], ["N", "8d", 0.1255, 0.3947, 0.0721]], "relaxed_in": "r²SCAN", "starting_structure": "a guess, made by putting other elements into another crystal's structure, and relaxing or resizing it with learned potentials"}, "values": {"refractive_index_at_long_wavelengths": 1.95, "electronic_permittivity": 3.81, "refractive_index_at_589_nm": 2.0, "refractive_index_at_589_nm_by_polarisation": {"along a": 2.44, "along b": 1.73, "along c": 1.74}, "birefringence_at_long_wavelengths": 0.658, "birefringence_at_589_nm": 0.715, "abbe_number": 29, "onset_of_direct_absorption_at_1_per_μm_eV": 5.17, "onset_above_band_gap_eV": 0.26, "onset_of_direct_absorption_at_10_per_μm_eV": 5.55, "direct_absorption_at_589_nm_per_μm": 0, "efficiency_of_an_ideal_solar_cell_0.5_μm_thick_by_direct_absorption_percent": 0.0}, "ground_state": {"method": "r²SCAN", "program": "our DFT code", "energy_above_hull_meV_per_atom": 0, "magnetic_order": "none"}, "notes_on_the_results": {"notes": ["Every transition is moved up by 0.89 eV, which makes the least direct gap 4.95 eV, as in HSE06. The band gap in HSE06 is 4.91 eV, and without phonons nothing is absorbed between the two.", "The transition across r²SCAN's least direct gap, at Γ, is forbidden or nearly so: its Kane energy 2|p|²/m is under 0.01 eV. The first transition at that point whose mean Kane energy is 1 eV or more lies 0.75 eV higher.", "Some polarisation reaches 1 per μm at 5.10 eV, and at 5.23 eV all of them do, a spread of 0.14 eV. By axis, it is first reached at 5.16 eV along a, 5.23 eV along b and 5.10 eV along c.", "Up to 12 eV, the mean ε₂, smoothed by 0.1 eV, has a peak of 6.5 at 6.6 eV.", "The onsets share the error of HSE06's gap. In our tests on crystals other than halides to which it gave 4 to 6 eV, HSE06 missed 14 measured band gaps by 0.4 eV on average, nearly always too narrow, and 28 edges of absorption by as much, either way.", "The remaining notes are on the crystal's structure and ground state.", "An estimate puts this formula's other structure higher. It rests on a stored DFT result in VASP's r²SCAN, shifted by a fit to the scale of our DFT code's r²SCAN. Only the shift depends on a structure that a learned potential relaxed."]}, "run_times": {"this_property": ["Our DFT code, HSE06 single point with band energies (32 atoms, 18 k-points, bands at 6 k-points): 30 s on 16 vCPUs (Intel Xeon).", "Our DFT code, r²SCAN single point with independent-particle optics (32 atoms, 54 k-points, 221 bands, k·p interpolation between the k-points): 3.4 min on 4 vCPUs (Intel Xeon).", "Our DFT code, r²SCAN single point with independent-particle optics (32 atoms, 54 k-points, 1 k-point for the optics, 73 empty bands): 64 s on 4 vCPUs (Intel Xeon).", "Together these used 26 vCPU-minutes."]}}